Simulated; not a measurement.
{"formula": "Mg4Ga5", "space_group": "C2/m", "property": "electric field gradients and quadrupole couplings", "method": {"name": "r²SCAN", "program": "dft", "known_error": "In our tests on 74 crystals, 83 quadrupole couplings of various elements lay typically 10% from the measured ones, and within 25% four times in five, though small ones can be far off."}, "notes": ["The gradients are for atoms at rest. Vzz is the tensor's principal value of largest size. A coupling is the size of eQVzz/h, for the isotope's tabulated quadrupole moment Q (Stone, IAEA, INDC(NDS)-0833, 2021). A site's number counts its element's sites in the structure's order."], "caution": "Some of these results are doubtful; see the notes after them.", "structure": {"cell": {"a": 9.62, "b": 4.211, "c": 9.605, "beta": 118.16}, "sites": [["Mg", "4i", 0.0776, 0, 0.3869], ["Mg", "4i", 0.3123, 0, 0.7959], ["Ga", "2a", 0, 0, 0], ["Ga", "4i", 0.3535, 0, 0.1056], ["Ga", "4i", 0.3636, 0, 0.3818]], "relaxed_in": "r²SCAN", "starting_structure": "a calculated one from the Alexandria database"}, "values": {"sites": {"Mg1": {"Vzz_1e21_V_per_m2": -0.98, "asymmetry": 0.39, "isotope": "25Mg", "quadrupole_coupling_size_MHz": 4.73, "highest_NQR_line_MHz": 1.38}, "Mg2": {"Vzz_1e21_V_per_m2": 0.68, "asymmetry": 0.3, "isotope": "25Mg", "quadrupole_coupling_size_MHz": 3.28, "highest_NQR_line_MHz": 0.969}, "Ga1": {"Vzz_1e21_V_per_m2": 3.94, "asymmetry": 0.33, "Vzz_axis": "along a", "isotope": "69Ga", "quadrupole_coupling_size_MHz": 16.3, "highest_NQR_line_MHz": 8.29}, "Ga2": {"Vzz_1e21_V_per_m2": -4.72, "asymmetry": 0.76, "Vzz_axis": "along c (along its bonds to Ga and Mg)", "isotope": "69Ga", "quadrupole_coupling_size_MHz": 19.5, "highest_NQR_line_MHz": 10.7}, "Ga3": {"Vzz_1e21_V_per_m2": 2.24, "asymmetry": 0.51, "Vzz_axis": "along c (towards a neighbouring Ga)", "isotope": "69Ga", "quadrupole_coupling_size_MHz": 9.28, "highest_NQR_line_MHz": 4.84}}}, "ground_state": {"method": "r²SCAN", "program": "dft", "energy_above_hull_meV_per_atom": 65, "magnetic_order": "none"}, "notes_on_the_results": {"notes": ["By Löwdin's projections, Ga1's p orbital along the axis of Vzz holds 0.60 electrons, and the two across it 0.84 each on average; Ga2's p orbital along the axis of Vzz holds 0.86 electrons, and the two across it 0.79 each on average; Ga3's p orbital along the axis of Vzz holds 0.94 electrons, and the two across it 1.12 each on average. These counts move charge from anions to cations, so they compare only between sites with like neighbours, and to about 0.03 electron. In our tests such counts followed large changes of a gradient, but not always those of about 10%.", "At Mg1 and Mg2, a coarser mesh of k-points may change the gradient by up to a quarter, or by 0.04 × 10²¹ V/m² where it is small."]}, "run_times": {"this_property": ["r²SCAN single point with electric field gradients, 2 runs (9 atoms): 17 s (1,080 k-points) and 29 s (2,400 k-points) on 16 vCPUs (AMD EPYC).", "r²SCAN single point (9 atoms, 540 k-points): 11 s on 16 vCPUs (AMD EPYC).", "Together these used 15 vCPU-minutes."]}}